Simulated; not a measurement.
{"material": "amorphous Si₆₃La₃₇ oxynitride with 60% N", "nominal_atomic_percent": {"La": 15.44, "N": 34.96, "O": 23.31, "Si": 26.29}, "how_its_cells_were_made": "The learned potential PET-MAD-S 1.6 cooled 6 melts of about 103 atoms (starting temperature 3800 to 4300 K) at 83 to 94 K/ps, with its pressure corrected to DFT's, to 45% of their starting temperature, and then to 300 K in a few ps. VASP, in r²SCAN+rVV10 without spin, then relaxed each glass's atoms and volume at 0 K. Springs kept the hot anions from pairing. So fast a quench leaves more disorder than a real glass has, and the composition may really crystallise or unmix.", "cell": "Number 6 of 6. One cell's values scatter about the glass's.", "atoms_in_the_cell": {"La": 16, "N": 36, "O": 24, "Si": 27}, "structure": {"method": "A learned potential's quench, last relaxed in r²SCAN+rVV10 by our DFT code.", "cubic_cell_side_angstrom": 11.293, "positions_angstrom": {"La": [[2.38, 8.17, 8.11], [8.64, 4.84, 9.64], [10.23, 2.92, 1.08], [3.93, 5.51, 4.18], [1.02, 5.56, 10.59], [8.43, 1.23, 7.2], [1.71, 9.08, 1.13], [0.11, 2.64, 8.36], [5.55, 9.81, 8.42], [5.17, 3.99, 0.56], [9.75, 8.43, 3.26], [9.14, 7.51, 7.23], [6.17, 8.02, 1.78], [5.46, 5.8, 7.87], [0.45, 1.16, 4.44], [4.65, 0.3, 1.41]], "N": [[0.29, 10.01, 3.41], [10.53, 4.31, 3.2], [3.38, 10.21, 7.76], [2.61, 6.54, 6.17], [10.35, 9.76, 11.01], [11.13, 8.74, 8.36], [2.05, 1.3, 6.45], [4.12, 3.15, 7.82], [6.99, 1.48, 4.55], [2.42, 7.43, 10.92], [3.8, 9.54, 2.16], [10.6, 0.26, 8.72], [10.93, 6.74, 1.74], [9.5, 1.79, 3.28], [7.91, 3.99, 4.15], [6.55, 1.79, 11.28], [3.09, 2.24, 0.76], [1.78, 4.52, 8.26], [2.75, 9.89, 4.96], [10.05, 3.02, 5.73], [8.52, 8.02, 0.97], [2.78, 3.88, 5.6], [1.59, 6.17, 3.53], [0.39, 5.42, 5.99], [0.77, 10.36, 6.37], [4.72, 1.48, 6.03], [4.56, 7.51, 9.21], [3.68, 4.89, 10.17], [7.87, 8.34, 5.25], [7.11, 10.25, 0.02], [6.26, 1.29, 8.46], [5.14, 8.19, 4.1], [10.27, 6.89, 10.35], [6.68, 10.74, 6.24], [9.27, 0.9, 0.08], [9.33, 10.2, 6.69]], "O": [[6.35, 3.88, 9.66], [0.59, 0.99, 11.06], [6.59, 3.25, 6.51], [5.01, 10.98, 3.96], [5.66, 8.01, 6.82], [2.31, 2.31, 9.6], [5.31, 3.65, 4.06], [8.62, 8.78, 9.52], [1.12, 4.34, 1.43], [6.45, 6.09, 5.28], [8.45, 2.48, 9.17], [1.64, 2.28, 2.96], [10.85, 3.7, 10.26], [5.01, 6.46, 0.54], [0.36, 8.01, 5.18], [7.32, 0.52, 2.09], [7.77, 6.61, 3.11], [2.94, 11.12, 11.05], [8.49, 10.62, 4.08], [9.94, 4.77, 7.75], [8.89, 5.18, 0.65], [7.57, 6.32, 8.26], [9.16, 5.83, 5.42], [3.54, 4.3, 2.23]], "Si": [[10.21, 4.68, 6.16], [3.92, 6.68, 10.55], [7.83, 5.66, 4.4], [10.32, 8.49, 9.8], [3.09, 3.74, 9.04], [6.24, 7.82, 5.33], [8.49, 9.29, 11.12], [7.66, 0.55, 0.44], [1.96, 4.96, 6.62], [2.24, 1.29, 10.92], [1.22, 6.61, 5.1], [10.8, 10.26, 7.57], [0.35, 5.44, 2.63], [9.52, 3.31, 4.07], [5.48, 2.26, 7.37], [8.06, 9.97, 5.6], [9.59, 6.67, 0.67], [5.76, 0.44, 5.21], [4.08, 9.54, 3.86], [3.27, 2.45, 6.31], [1.04, 9.53, 4.84], [2.45, 10.9, 6.54], [8.14, 0.83, 3.46], [6.6, 3.13, 4.79], [2.36, 3.26, 1.91], [6.88, 2.3, 9.69], [10.48, 0.13, 10.47]]}}, "density": {"method": "The volume that VASP's r²SCAN+rVV10 gave after the learned potential's quench.", "known_error": "It was 4% from the measured density (root mean square) in 45 oxide glasses and dense films.", "g_per_cm3": 4.46}, "thermal_conductivity": {"method": "Calculated by the harmonic theory of Allen and Feldman, in r²SCAN+rVV10 without spin, by our plane-wave PAW DFT code. That relaxed the cell's atoms again at its volume, to 0.003 eV/Å, and found its force constants by perturbation theory, at 500 eV and Γ. They were interpolated to 4×4×4 wavevectors, with the long-ranged forces of the Born charges. A mode's diffusivity sums its couplings to the others by the heat flux, and we gave that sum's delta function a Gaussian's standard deviation of 1.4 meV, which is four spacings of the lower half of the modes. The modes have Bose–Einstein statistics, and the structure is frozen at every temperature. Anharmonicity, the long free paths of sound waves, any electrons' heat and a film's interfaces are left out.", "known_error": "It usually reads low, and it failed its check on films. For about 55 bulk oxide glasses at room temperature, it gave a median 0.8 of the measured value, and 0.65 to 1.1 for eight in ten. About a quarter of those were measured as diffusivities, which we multiplied by our own heat capacities. For 19 oxide and nitride films the median was 0.8 too, but that range was 0.5 to 1.6, and it predicted the changes between one laboratory's films no better than assuming none. In–Zn and In–Ga–Zn oxides read 0.45 to 0.75, and no oxide of Hf or Zr could be checked. Other temperatures are nearly unchecked, and the cold values can be much lower still, as Si₃N₄'s was at 100 K.", "at_300_k_w_per_m_k": 0.75, "along_x_y_and_z_at_300_k_w_per_m_k": [0.734, 0.772, 0.743], "by_temperature_w_per_m_k": {"100 K": 0.35, "150 K": 0.497, "200 K": 0.608, "250 K": 0.689, "300 K": 0.75, "400 K": 0.83, "500 K": 0.878, "600 K": 0.908}}, "dielectric_response": {"method": "Perturbation theory in r²SCAN+rVV10 by our DFT code, on a shifted 2×2×2 mesh, with the ions' part from the harmonic modes at Γ. One soft mode can dominate that part in a cell.", "known_error": "These weren't themselves checked against measurements. In 356 oxide cells both constants were a median 2% above those of a method in VASP, whose static constant erred by about 25% against measured oxides. That one was 1.6 to 1.8 times too high for five of nine films with much La or Zr, and only 0.4 to 0.6 of the four highest measured constants, those of Nb₂O₅, SrTa₂O₆, LaLuO₃ and a bismuth borate.", "electronic_dielectric_constant": 4.2, "static_dielectric_constant": 17.4, "mean_born_charges_e": {"La": 4.0, "N": -2.63, "O": -2.27, "Si": 3.15}}, "run_times": ["r²SCAN+rVV10 relaxation, perturbation theory with a field and Allen–Feldman sums in our DFT code (103 atoms): 536 s on 16 vCPUs (AMD EPYC)."]}